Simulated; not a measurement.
{"formula": "V3O7", "space_group": "P2_1", "property": "Bader charges", "method": {"name": "r²SCAN+U (U = 1 eV on V), with Bader's analysis of the density", "program": "our DFT code", "known_error": "In our tests on over 100 crystals, our DFT code's and VASP's mean charges of an element differed by 0.01 e in the median, and by about 0.3 e at most, in perchlorates, where our DFT code's match a calculation with all the electrons."}, "notes": ["Sites are numbered by element in the order of the structure's list, and are given only where an element's atoms differ by 0.05 e or more.", "A Bader charge is not an oxidation state: in a salt it's usually smaller, and in an alloy it also counts how the atoms share the space.", "Our own script averages the atoms' charges, and gives any maximum of the density on a bond between two like atoms of a non-metal or metalloid to those atoms.", "The remaining notes are on the crystal's structure and ground state.", "r²SCAN+U can choose the wrong magnetic order, or give one to a crystal that really has none.", "A U can give moments to a compound with one d electron that really has none, as it does the metal SrVO₃, and VO₂, whose ions really pair.", "With a U, an order of the d orbitals can distort a crystal far more than it really does."], "caution": "The crystal's structure or ground state is in some doubt; see the notes after the results.", "values": {"mean_charges_e": {"V": 2.33, "O": -1.0}, "charges_of_unlike_sites_e": {"V1": 2.38, "V2": 2.24, "V3": 2.37, "O1": -1.04, "O2": -1.05, "O3": -1.09, "O4": -0.96, "O5": -0.89, "O6": -1.06, "O7": -0.9}, "mean_basin_volumes_Å3": {"V": 6.5, "O": 12.0}}, "structure": {"cell": {"a": 7.17, "b": 4.573, "c": 7.181, "beta": 118.53}, "sites": [["V", "2a", 0.0974, 0, 0.2328], ["V", "2a", 0.2279, 0.4841, 0.623], ["V", "2a", 0.3676, 0.5146, 0.0827], ["O", "2a", 0.0348, 0.206, 0.406], ["O", "2a", 0.1192, 0.6891, 0.0312], ["O", "2a", 0.1664, 0.3003, 0.8234], ["O", "2a", 0.2419, 0.7213, 0.443], ["O", "2a", 0.2875, 0.2068, 0.2306], ["O", "2a", 0.4168, 0.7048, 0.8872], ["O", "2a", 0.4606, 0.2121, 0.7106]], "relaxed_in": "r²SCAN+U (U = 1 eV on V)", "starting_structure": "a calculated one from the Open Quantum Materials Database"}, "ground_state": {"method": "r²SCAN+U", "program": "our DFT code", "energy_above_hull_meV_per_atom": 58, "magnetic_order": "antiferromagnetic", "kind_of_order_is_decided_in_this_method": false}, "notes_on_the_results": {"notes": ["The remaining notes are on the crystal's structure and ground state.", "The crystal's relaxation began in space group P6_3 with 20 atoms in the primitive cell, and didn't keep that symmetry.", "Another structure of this formula, one from the Materials Project in space group C2/c, lies 57 meV per atom below the crystal.", "Against the structure on which the magnetic orders were first compared, the lowest one's relaxation strains the crystal by up to 1.5% and shifts atoms by up to 0.11 Å."]}, "run_times": {"this_property": ["Our DFT code, r²SCAN+U single point with Bader charges (40 atoms, 96 k-points, spin-polarised): 3.9 min on 16 vCPUs (Intel Xeon)."]}}